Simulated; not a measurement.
{"formula": "LiPN2", "space_group": "I-42d", "property": "surface energy and band edges", "of": {"face": "(1 0 1)", "termination": "half a plane of N, with Li at 0.48 Å beneath it as cut"}, "method": {"name": "r²SCAN on a slab, with HSE06 for the band edges that are marked so", "program": "dft", "known_error": "In our tests on ten faces, ionisation energies were on average 0.4 eV off in HSE06 and 0.8 in r²SCAN, and up to 1.1 and 1.7 too low (MgO), and seven faces' affinities 0.3 and 0.4 eV off on average, and up to 0.9 and 1.2; the surface energy is untested."}, "notes": ["The band edges are the crystal's own, and leave out the face's states in the gap.", "The cut leaves half of one plane on each side, and a face that ends in a whole plane can have very different values.", "The cut breaks 15.5 Li–N (2.09 Å) and 5.2 P–N (1.64 Å) bonds per nm², for the two new faces together.", "The slab is bare and stoichiometric. A learned potential (PET-OMat) chose its cut and starting positions, from which r²SCAN relaxed it, with its middle held. A reconstruction may have been missed.", "The remaining notes are on the crystal's structure and ground state.", "The gap in r²SCAN is typically 20 to 30% too narrow, by our tests."], "caution": "Some of these results are doubtful; see the notes after them.", "values": {"surface_energy_J_per_m2": 2.32, "ionisation_energy_eV": 5.5, "electron_affinity_eV": 1.15, "ionisation_energy_hse06_eV": 6.15, "electron_affinity_hse06_eV": 1.01, "gap_at_face_eV": 1.82, "filled_surface_states_above_valence_top_eV": 1.57, "empty_surface_states_below_conduction_bottom_eV": 0.96, "tensile_surface_stress_averaged_over_directions_N_per_m": -1.0, "outer_atoms_move_out_from_slab_middle_A": {"N": 0.1}}, "structure": {"cell": {"a": 4.527, "c": 7.252}, "sites": [["Li", "4a", 0, 0, 0], ["P", "4b", 0, 0, 0.5], ["N", "8d", 0.3314, 0.25, 0.125]], "relaxed_in": "r²SCAN", "starting_structure": "a measured one from the Crystallography Open Database", "slab": {"atoms": 80, "thickness_A": 19.2, "surface_cell": {"a": 4.53, "b": 8.55, "gamma": 90.0}}}, "ground_state": {"method": "r²SCAN", "program": "dft", "energy_above_hull_meV_per_atom": 0, "magnetic_order": "none"}, "notes_on_the_results": {"notes": ["Relaxing moves Li atoms by up to 2.2 Å, so the values are of a face that has rearranged, and may no longer end as it was cut.", "The face's states suggest that broken P–N bonds are left dangling, and a face that rebonds can have a far lower energy and other band edges.", "Another cut of this face, which the learned potential puts about as low or lower, wasn't calculated to the end or failed a check."]}, "run_times": {"this_property": ["The learned potential PET-OMat, first guess at the structure, which DFT may not use (8 atoms): 7 s on 4 vCPUs (Intel Xeon).", "The learned potential PET-OMat, screening and relaxations of candidate slabs, 3 runs (at most 128 atoms): from 1.7 min (1 face) to 13 min (13 faces) on 16 vCPUs, summing to 17 min.", "r²SCAN relaxation in a fixed cell (32 atoms, 16 k-points, cell with vacuum, 7 steps): 69 s on 4 vCPUs (Intel Xeon Platinum 8488C).", "r²SCAN single point, 3 runs: from 4 s (8 atoms, 200 k-points) to 40 s (32 atoms, 25 k-points, cell with vacuum) on 4 vCPUs, summing to 81 s.", "r²SCAN relaxation in a fixed cell, 5 runs (cell with vacuum): from 11 s (24 atoms, 16 k-points, 7 steps) to 50 s (80 atoms, 8 k-points, 8 steps) on 16 vCPUs (Intel Xeon), summing to 2.5 min.", "r²SCAN single point, 12 runs: from 13 s (48 atoms, 25 k-points, cell with vacuum) to 3.7 min (80 atoms, 84 k-points, cell with vacuum) on 16 vCPUs, summing to 12 min.", "r²SCAN single point, 8 runs: from 8 s (8 atoms, 175 k-points) to 33 s (48 atoms, 6 k-points, cell with vacuum) on 4 vCPUs (Intel Xeon), summing to 2.4 min.", "r²SCAN single point with band energies, 3 runs (cell with vacuum): from 25 s (48 atoms, 25 k-points, bands at 38 k-points) to 55 s (80 atoms, 15 k-points, bands at 22 k-points) on 16 vCPUs, summing to 1.8 min.", "r²SCAN single point with band energies, 2 runs (8 atoms, bands at 1 k-point): 4 s (75 k-points) and 6 s (5×5×5 k-mesh) on 4 vCPUs (Intel Xeon).", "HSE06 single point with band energies (8 atoms, 75 k-points, bands at 3 k-points): 7 s on 16 vCPUs (AMD EPYC).", "HSE06 single point, 3 runs (cell with vacuum): from 16 s (24 atoms, 9 k-points) to 29 s (48 atoms, 6 k-points) on 16 vCPUs, summing to 65 s.", "Together these used 9.6 vCPU-hours.", "These runs were for 6 cuts of its faces together."]}}